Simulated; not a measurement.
{"formula": "Na2PdBr6", "space_group": "P2_1/c", "property": "orbital make-up of the electronic states", "method": {"name": "r²SCAN+rVV10, with Löwdin's projections of the states", "program": "our DFT code", "known_error": "In our tests on 61 crystals, our DFT code and VASP agreed within 0.05 eV on a centre and 1 point on a share nine times in ten, but another choice of orbitals often changes a share by 10 to 60% of itself, and typically moves a centre by 0.1 eV, or by 0.3 for an early metal's d and 0.7 for a metal's p."}, "notes": ["Our DFT code projects the states on free atoms' orbitals, made orthogonal by Löwdin's method, and our own script averages over energy, so counts and shares are approximate.", "A shell's centre is the mean energy of the middle 80% of its filled states, over all its element's atoms, and its marks are the means around their 10% and 90% points. Its count includes its share of the bonds, so a formally empty shell has one too.", "Energies are from the valence-band top, and states are counted down to −12 eV, or −17 for Br 4p. A shell may have gaps between its marks, so its centre is a mean and needn't be a level. Weight in a distant band can pull a mark far out, and the centre too.", "The shares of the highest filled and the lowest empty state are means over any states that are degenerate with them. Those within 0.3 eV can differ, since a flatter band nearby can outweigh that state.", "The rest of the states lies in shells that aren't named, such as most elements' outer s, or in no orbital, as between the atoms. Most metals' empty p shells aren't projected on, so their neighbours' counts and shares take in part of that weight.", "These states are calculated without spin–orbit coupling, which would split Br 4p.", "The remaining notes are on the crystal's structure and ground state.", "In our tests on compounds of Rh, Ir, Pd, Pt or Au with oxygen or a halogen, the gap in r²SCAN+rVV10 was typically 30 to 50% narrower than HSE06's, which may itself be too wide."], "structure": {"cell": {"a": 6.798, "b": 7.07, "c": 11.873, "beta": 124.11}, "sites": [["Na", "4e", 0.2892, 0.0923, 0.7591], ["Pd", "2a", 0, 0, 0], ["Br", "4e", 0.1349, 0.0113, 0.2427], ["Br", "4e", 0.2288, 0.7026, 0.0458], ["Br", "4e", 0.3517, 0.1911, 0.0554]], "relaxed_in": "r²SCAN+rVV10", "starting_structure": "a calculated one from the Open Quantum Materials Database"}, "values": {"filled_shells": {"Pd 4d": {"electrons_per_atom": 8.5, "centre_eV": -3.32, "lower_mark_eV": -4.3, "upper_mark_eV": -0.9}, "Br 4p": {"electrons_per_atom": 5.4, "centre_eV": -1.46, "lower_mark_eV": -3.8, "upper_mark_eV": -0.2}}, "shares_within_0.3_eV_of_the_valence_band_top_percent": {"Br 4p": 95, "Pd 4d": 4, "the rest": 1}, "shares_within_0.3_eV_of_the_conduction_band_bottom_percent": {"Br 4p": 66, "Pd 4d": 31, "the rest": 4}, "shares_of_the_highest_filled_state_percent": {"Br 4p": 99, "Pd 4d": 1, "the rest": 1}, "shares_of_the_lowest_empty_state_percent": {"Br 4p": 64, "Pd 4d": 32, "the rest": 4}}, "ground_state": {"method": "r²SCAN+rVV10", "program": "our DFT code", "energy_above_hull_meV_per_atom": 0, "magnetic_order": "none"}, "run_times": {"this_property": ["Our DFT code, r²SCAN+rVV10 single point with density of states (18 atoms, 48 k-points, 384-point k-mesh for the density of states): 28 s on 16 vCPUs (AMD EPYC)."]}}